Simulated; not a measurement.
{"material": "amorphous Zr₅₅Si₃₇La₈ oxide", "nominal_atomic_percent": {"La": 2.7, "O": 66.22, "Si": 12.5, "Zr": 18.58}, "how_its_cells_were_made": "The learned potential PET-MAD-S 1.6 cooled 6 melts of about 101 atoms (starting temperature 3500 to 4300 K) at 77 to 95 K/ps, with its pressure corrected to DFT's, to 45% of their starting temperature, and then to 300 K in a few ps. VASP, in r²SCAN+rVV10 without spin, then relaxed each glass's atoms and volume at 0 K. Springs kept the hot anions from pairing. So fast a quench leaves more disorder than a real glass has, and the composition may really crystallise or unmix.", "cell": "Number 1 of 6. One cell's values scatter about the glass's.", "atoms_in_the_cell": {"La": 2, "O": 67, "Si": 13, "Zr": 19}, "structure": {"method": "A learned potential's quench, last relaxed in r²SCAN+rVV10 by our DFT code.", "cubic_cell_side_angstrom": 10.867, "positions_angstrom": {"La": [[5.1, 0.39, 5.6], [5.14, 7.34, 0.22]], "O": [[9.31, 6.53, 7.01], [1.15, 3.31, 7.51], [7.62, 5.37, 9.02], [1.15, 3.44, 0.6], [9.8, 10.75, 3.63], [7.69, 0.23, 2.26], [1.54, 7.85, 9.25], [0.52, 1.2, 5.58], [10.38, 4.34, 5.3], [6.93, 1.92, 0.41], [9.4, 0.38, 7.28], [0.64, 10.35, 8.94], [10.15, 9.2, 1.07], [1.5, 6.57, 6.66], [7.27, 4.2, 6.69], [3.32, 2.93, 9.89], [5.71, 8.84, 6.22], [6.92, 4.33, 4.18], [2.19, 0.69, 10.54], [9.86, 5.14, 2.91], [6.58, 4.46, 1.8], [2.42, 10.16, 4.85], [7.34, 2.81, 8.9], [0.69, 9.0, 6.84], [8.89, 7.29, 2.19], [6.47, 8.43, 8.73], [3.47, 8.05, 1.42], [5.67, 1.48, 3.46], [3.75, 4.61, 7.92], [4.96, 9.55, 3.71], [7.7, 7.46, 10.8], [6.9, 0.02, 7.53], [5.01, 3.37, 5.42], [2.62, 4.62, 5.48], [1.25, 3.75, 3.4], [3.45, 7.62, 5.03], [10.36, 1.76, 9.52], [4.63, 1.87, 7.61], [10.27, 7.65, 4.73], [5.43, 5.96, 5.68], [5.28, 0.45, 10.17], [4.47, 2.56, 1.44], [5.24, 4.84, 10.2], [1.48, 6.29, 3.72], [4.24, 9.97, 8.01], [3.68, 4.71, 3.1], [7.66, 9.04, 3.59], [2.88, 5.72, 10.16], [10.52, 1.14, 1.28], [9.57, 3.87, 8.05], [9.86, 2.51, 3.4], [7.68, 0.24, 5.16], [3.6, 0.22, 1.82], [3.08, 1.77, 4.97], [6.17, 6.95, 2.62], [9.89, 8.39, 8.99], [1.3, 1.01, 3.14], [1.21, 8.75, 3.11], [8.38, 10.48, 10.37], [6.08, 9.45, 1.01], [0.77, 6.63, 0.67], [0.43, 5.43, 9.22], [2.29, 1.08, 7.51], [7.78, 6.79, 4.83], [4.28, 7.38, 8.06], [8.94, 4.17, 0.24], [8.46, 8.87, 6.44]], "Si": [[8.18, 10.56, 3.7], [6.16, 4.5, 5.6], [5.19, 8.69, 7.75], [2.3, 4.9, 3.88], [3.79, 4.46, 9.57], [10.54, 3.93, 3.75], [7.98, 4.08, 8.09], [1.8, 0.8, 4.72], [8.18, 10.48, 6.62], [0.49, 8.81, 8.42], [10.53, 1.13, 2.88], [1.4, 6.44, 10.07], [8.99, 7.47, 5.7]], "Zr": [[3.13, 2.91, 6.73], [3.16, 9.4, 2.74], [2.54, 2.06, 0.99], [6.99, 3.85, 10.82], [0.03, 7.25, 2.39], [5.24, 3.42, 3.12], [8.04, 8.97, 1.32], [3.53, 6.28, 6.57], [5.67, 0.58, 1.56], [10.38, 10.71, 10.65], [0.15, 5.05, 7.01], [8.18, 7.38, 8.89], [3.6, 0.74, 9.03], [5.85, 7.87, 4.38], [0.3, 1.3, 7.62], [10.57, 3.65, 10.2], [1.41, 8.18, 5.16], [7.08, 0.82, 9.45], [7.82, 5.72, 2.9]]}}, "density": {"method": "The volume that VASP's r²SCAN+rVV10 gave after the learned potential's quench.", "known_error": "It was 4% from the measured density (root mean square) in 45 oxide glasses and dense films.", "g_per_cm3": 4.46}, "thermal_conductivity": {"method": "Calculated by the harmonic theory of Allen and Feldman, in r²SCAN+rVV10 without spin, by our plane-wave PAW DFT code. That relaxed the cell's atoms again at its volume, to 0.003 eV/Å, and found its force constants by perturbation theory, at 500 eV and Γ. They were interpolated to 4×4×4 wavevectors, with the long-ranged forces of the Born charges. A mode's diffusivity sums its couplings to the others by the heat flux, and we gave that sum's delta function a Gaussian's standard deviation of 1.2 meV, which is four spacings of the lower half of the modes. The modes have Bose–Einstein statistics, and the structure is frozen at every temperature. Anharmonicity, the long free paths of sound waves, any electrons' heat and a film's interfaces are left out.", "known_error": "It usually reads low, and it failed its check on films. For about 55 bulk oxide glasses at room temperature, it gave a median 0.8 of the measured value, and 0.65 to 1.1 for eight in ten. About a quarter of those were measured as diffusivities, which we multiplied by our own heat capacities. For 19 oxide and nitride films the median was 0.8 too, but that range was 0.5 to 1.6, and it predicted the changes between one laboratory's films no better than assuming none. In–Zn and In–Ga–Zn oxides read 0.45 to 0.75, and no oxide of Hf or Zr could be checked. Other temperatures are nearly unchecked, and the cold values can be much lower still, as Si₃N₄'s was at 100 K.", "cautions": ["Some of these results are doubtful; see the notes after them."], "at_300_k_w_per_m_k": 0.85, "along_x_y_and_z_at_300_k_w_per_m_k": [0.868, 0.822, 0.86], "by_temperature_w_per_m_k": {"100 K": 0.426, "150 K": 0.589, "200 K": 0.705, "250 K": 0.788, "300 K": 0.85, "400 K": 0.931, "500 K": 0.98, "600 K": 1.01}, "notes_on_the_results": {"cautions": ["In this cell, some interpolated modes away from Γ are imaginary, and are left out."]}}, "dielectric_response": {"method": "Perturbation theory in r²SCAN+rVV10 by our DFT code, on a shifted 2×2×2 mesh, with the ions' part from the harmonic modes at Γ. One soft mode can dominate that part in a cell.", "known_error": "These weren't themselves checked against measurements. In 356 oxide cells both constants were a median 2% above those of a method in VASP, whose static constant erred by about 25% against measured oxides. That one was 1.6 to 1.8 times too high for five of nine films with much La or Zr, and only 0.4 to 0.6 of the four highest measured constants, those of Nb₂O₅, SrTa₂O₆, LaLuO₃ and a bismuth borate.", "electronic_dielectric_constant": 3.72, "static_dielectric_constant": 16.0, "mean_born_charges_e": {"La": 4.22, "O": -2.23, "Si": 3.62, "Zr": 4.95}}, "run_times": ["r²SCAN+rVV10 relaxation, perturbation theory with a field and Allen–Feldman sums in our DFT code (101 atoms): 496 s on 16 vCPUs (AMD EPYC)."]}